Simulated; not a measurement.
{"formula": "C17H16AgClN2", "space_group": "P-1", "property": "spin–orbit splittings at the band edges", "method": {"name": "r²SCAN with spin–orbit coupling", "program": "dft", "known_error": "In our tests on 11 semiconductors with no atom heavier than tellurium, r²SCAN's split-off energies were typically 5% under the measured ones (in Carrier and Wei, arXiv:cond-mat/0403409), while its gaps are usually too narrow, and its spin splittings have had only one test against measurement (Sakano et al., arXiv:1205.3005)."}, "notes": ["The bands, and so the gap, were made self-consistent with spin–orbit coupling, with no atom moved.", "The crystal has an inversion, which with time reversal keeps every level twofold, so no band's spins are split.", "Coordinates of k are in the reciprocal axes of the conventional cell.", "The remaining notes are on the crystal's structure and ground state.", "r²SCAN+rVV10 puts Cu's and Ag's filled d levels too high, so such a compound's gap is typically 0.6 to 1.1 eV too narrow, and can close."], "values": {"r²SCAN_gap_without_the_coupling_eV": 3.57, "r²SCAN_gap_with_the_coupling_eV": 3.55, "valence_top_at": "zone-boundary point k = (0.5, 0, 0)", "conduction_bottom_at": "zone-boundary point k = (0, 0.5, −0.5)", "valence_spin_splitting_meV": 0, "valence_spin_splitting_coefficient_α_eV_Å": 0, "conduction_spin_splitting_meV": 0, "conduction_spin_splitting_coefficient_α_eV_Å": 0}, "structure": {"cell": {"a": 7.959, "b": 9.833, "c": 10.104, "alpha": 89.79, "beta": 69.09, "gamma": 86.29}, "sites": [["Ag", "2i", 0.0137, 0.1911, 0.4287], ["C", "2i", 0.0866, 0.3171, 0.2553], ["C", "2i", 0.102, 0.4713, 0.6365], ["C", "2i", 0.1224, 0.5015, 0.1162], ["C", "2i", 0.1961, 0.9011, 0.8353], ["C", "2i", 0.1941, 0.8508, 0.9646], ["C", "2i", 0.2356, 0.3986, 0.0383], ["C", "2i", 0.2764, 0.4406, 0.6607], ["C", "2i", 0.3101, 0.1546, 0.0828], ["C", "2i", 0.3482, 0.3064, 0.652], ["C", "2i", 0.359, 0.9282, 0.7304], ["C", "2i", 0.3708, 0.5464, 0.6852], ["C", "2i", 0.3544, 0.8294, 0.9898], ["C", "2i", 0.3915, 0.6158, 0.3098], ["C", "2i", 0.4637, 0.4817, 0.2998], ["C", "2i", 0.4824, 0.1408, 0.1134], ["C", "2i", 0.481, 0.0923, 0.2439], ["C", "2i", 0.4853, 0.7216, 0.3339], ["N", "2i", 0.0337, 0.45, 0.2481], ["N", "2i", 0.2106, 0.2873, 0.1248], ["H", "2i", 0.0464, 0.3762, 0.6215], ["H", "2i", 0.072, 0.9214, 0.8155], ["H", "2i", 0.0969, 0.6049, 0.0895], ["H", "2i", 0.0669, 0.8333, 0.0482], ["H", "2i", 0.1253, 0.5321, 0.5417], ["H", "2i", 0.2206, 0.0777, 0.1403], ["H", "2i", 0.2731, 0.2244, 0.6341], ["H", "2i", 0.2626, 0.6392, 0.298], ["H", "2i", 0.33, 0.3949, 0.9307], ["H", "2i", 0.3156, 0.651, 0.6914], ["H", "2i", 0.3381, 0.1398, 0.9696], ["H", "2i", 0.3593, 0.9675, 0.6298], ["H", "2i", 0.3512, 0.7947, 0.0928], ["H", "2i", 0.3539, 0.0674, 0.3238], ["H", "2i", 0.3906, 0.3986, 0.282], ["H", "2i", 0.428, 0.8256, 0.3408], ["Cl", "2i", 0.0516, 0.8986, 0.3405]], "relaxed_in": "r²SCAN+rVV10", "starting_structure": "a measured one from the Crystallography Open Database"}, "ground_state": {"method": "r²SCAN+rVV10", "program": "dft", "energy_above_hull_meV_per_atom": 200, "magnetic_order": "none"}, "notes_on_the_results": {"notes": ["Without the coupling, neither edge is a threefold level that lies clear of the other bands, so no split-off energy is given.", "The remaining notes are on the crystal's structure and ground state.", "Its volume ends 7% smaller than in the measured structure from which it began. The calculation leaves out thermal and zero-point expansion."]}, "run_times": {"this_property": ["r²SCAN single point, 2 runs (74 atoms): 16 s (18 k-points) and 34 s (60 k-points) on 16 vCPUs.", "r²SCAN single point with band energies, 2 runs (74 atoms, 18 k-points): 46 s (bands at 29 k-points) and 56 s (bands at 70 k-points) on 16 vCPUs (Intel Xeon).", "r²SCAN+SOC single point with band energies (74 atoms, 18 k-points, with a search for the band edges over many further k-points): 64 s on 16 vCPUs (Intel Xeon).", "Together these used 58 vCPU-minutes."]}}